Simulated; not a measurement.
{"reaction": "AlEt2Cl → AlHEtCl + C2H4", "what": "β-Hydride elimination from Et in chlorodiethylaluminium, in the gas", "ligands": {"Et": "ethyl"}, "about": "Each species is calculated as one uncharged molecule in vacuum, in its lowest form found, whatever its form in a real solid, liquid or vapour. Molecules are chosen to fill series, and some have never been made.", "method": {"program": "The DFT code, in Gaussian basis sets, with all electrons and scalar relativity (X2C).", "structures": "Shapes, conformers and spins were searched with the learned potential OrbMol-v2. The lowest few of each spin were then relaxed in PBE0-D3(BJ), which also gave the harmonic vibrations. That used x2c-TZVPPall on C and H, and the energies' basis on other atoms.", "energies": "Single points on those structures, each with a search for lower electronic states, in x2c-TZVPPall (quadruple zeta from K on) with added diffuse functions, and with no counterpoise correction. Open shells are unrestricted, and so is a singlet where that lowers it. Each species has the spin that is lowest in ωB97M-V, which is the main method. ωB97M(2) is a double hybrid.", "CCSD(T)": "On restricted Hartree–Fock orbitals, in x2c-TZVPPall, plus MP2's change on going to x2c-QZVPPall with added diffuse functions. Hf to Hg instead have cc-pwCVTZ-PP and cc-pwCVQZ-PP, with core potentials. The valence is correlated, with any shells just under it, and the rest is frozen. It isn't extrapolated to a complete basis.", "thermal_terms": "An ideal gas at 1 bar, of rigid rotors with PBE0-D3(BJ)'s unscaled harmonic vibrations. The entropy of modes under about 100 cm⁻¹ is damped by Grimme's formula. Only one conformer counts, so entropies and free energies of floppy molecules are rough. All the methods share these terms, and the spin–orbit shift.", "charges_and_bond_orders": "Intrinsic charges and spin populations come from the DFT code's own form of intrinsic atomic orbitals, and bond orders are Wiberg–Mayer indices in similar orbitals.", "spin_orbit_coupling": "Only degenerate radicals' first-order lowering is counted, from their PBE0 orbitals, or for a free atom from the DFT code's built-in PBE atom."}, "check_against_measurements": "This kind of step is unchecked, as the check had no such case. On 16 measured enthalpies of reductive elimination (of H2, CH4, SiH4 or a halogen, mostly from groups 13 and 14), ωB97M-V is off by a mean of 11 kJ/mol (3.7%), and passes the marks that were set beforehand.", "check_of_the_search": "Of 139 random reactions that were searched again, with 2.5 times the effort and other random starts, 0 of 263 species and 2 of 32 saddles came out over 4 kJ/mol lower. The largest fall in a barrier was 41 kJ/mol (13%). The reaction enthalpies moved by a mean of 0.1 kJ/mol (0.04%). That leaves out 1 whose repeat hadn't ended.", "products_less_reactants": {"enthalpy_at_298_K_kJ_per_mol": {"ωB97M-V": 125.3, "PBE0-D3(BJ)": 139.0, "r²SCAN-D4": 131.4, "ωB97M(2)": 124.8, "CCSD(T)": 119.3}, "agreement": "The 5 values agree on its sign. They span 20 kJ/mol, or 16% of ωB97M-V's.", "its_parts_kJ_per_mol": {"ωB97M-V electronic energy": 141.8, "spin–orbit shift": 0.0, "PBE0-D3(BJ) zero-point energy": -18.0, "heating to 298 K": 1.4}, "PBE0-D3(BJ)_entropy_at_298_K_J_per_mol_K": 150, "ωB97M-V_Gibbs_energy_at_1_bar_kJ_per_mol": {"298 K": 80, "500 K": 48, "700 K": 16}, "D3(BJ)_dispersion's_part_of_PBE0's_value_kJ_per_mol": 8.4}, "barrier": {"path": "One step, in the reactant's spin, in which a hydrogen moves from the ligand's β carbon to the centre, through a four-membered ring. No other mechanism was searched, and one may be faster.", "search": "It's the lowest found in 24 tries with the learned potential OrbMol-v2, refined in PBE0-D3(BJ). Only the potential's own saddle, which lies close by, was followed downhill to both sides.", "check_against_measurements": "A check on 9 measured activation energies (of β-hydride elimination from alkyls of B, Al and Ga, and of the decay of SiH4, Si2H6 and GeH4) missed its marks, as only 5 gave a saddle in PBE0. With ωB97M-V added for such saddles, 9 of the same cases give one, and ωB97M-V is off by a mean of 10 kJ/mol (6.3%), and most on Si2H6, whose saddle lies under its products. Its changes between like molecules are 83% off, and too few are clear for a verdict.", "from_the_separate_reactants_to_the_saddle_without_tunnelling": {"enthalpy_at_298_K_kJ_per_mol": {"ωB97M-V": 139.6, "PBE0-D3(BJ)": 132.3, "r²SCAN-D4": 120.9, "ωB97M(2)": 144.3, "CCSD(T)": 141.9}, "agreement": "The 5 values agree on its sign. They span 23 kJ/mol, or 17% of ωB97M-V's.", "its_parts_kJ_per_mol": {"ωB97M-V electronic energy": 152.3, "spin–orbit shift": 0.0, "PBE0-D3(BJ) zero-point energy": -10.1, "heating to 298 K": -2.7}, "PBE0-D3(BJ)_entropy_at_298_K_J_per_mol_K": -13, "ωB97M-V_Gibbs_energy_at_1_bar_kJ_per_mol": {"298 K": 144, "500 K": 145, "700 K": 146}, "D3(BJ)_dispersion's_part_of_PBE0's_value_kJ_per_mol": -2.9}, "saddle_in_PBE0-D3(BJ)": {"imaginary_wavenumber_cm⁻¹": 640, "breaking": [{"bond": "C–H", "length_Å": 1.746, "order": 0.28}, {"bond": "Al–C", "length_Å": 2.122, "order": 0.42}], "forming": [{"bond": "Al–H", "length_Å": 1.662, "order": 0.53}], "moving_hydrogen's_intrinsic_charge_e": -0.16, "centre's_intrinsic_charge_e": 0.95, "atoms_Å": "Al 0.000 0.000 0.000; C -0.600 -1.740 1.310; C 0.523 -1.053 1.767; H -1.191 -1.138 -0.219; H -1.579 -1.539 1.727; H -0.501 -2.700 0.819; H 1.506 -1.478 1.614; H 0.410 -0.313 2.549; C 1.840 -1.615 -1.603; C 1.416 -0.173 -1.340; H 2.232 -2.096 -0.703; H 1.003 -2.223 -1.954; H 2.625 -1.679 -2.362; H 1.057 0.293 -2.264; H 2.272 0.427 -1.017; Cl -0.887 1.839 0.587"}}, "rates": {"method": "Transition-state theory for this one path, with no tunnelling or recrossing. It's capped where the step or its reverse would outrun the collisions of hard spheres 5 Å across. It's the forward rate alone, in the high-pressure limit, so a small molecule at a reactor's pressure can be far slower, and a surface far faster. The rates aren't checked against measurements, and an error of 10 kJ/mol changes one 8-fold at 300 °C. The methods share their entropies, whose error can be tenfold too, and isn't in the spread.", "200 °C": {"log10_of_the_rate_per_s": {"ωB97M-V": -3.0, "PBE0-D3(BJ)": -2.2, "r²SCAN-D4": -0.9, "ωB97M(2)": -3.5, "CCSD(T)": -3.3}, "spread_across_methods_in_powers_of_ten": 2.6, "in_ωB97M-V": {"set_by": "the saddle", "ΔH_kJ_per_mol": 139, "log10_of_the_prefactor_of_exp(−ΔH/RT)_per_s": 12.3}}, "300 °C": {"log10_of_the_rate_per_s": {"ωB97M-V": -0.2, "PBE0-D3(BJ)": 0.5, "r²SCAN-D4": 1.5, "ωB97M(2)": -0.6, "CCSD(T)": -0.4}, "spread_across_methods_in_powers_of_ten": 2.1, "in_ωB97M-V": {"set_by": "the saddle", "ΔH_kJ_per_mol": 139, "log10_of_the_prefactor_of_exp(−ΔH/RT)_per_s": 12.5}}, "400 °C": {"log10_of_the_rate_per_s": {"ωB97M-V": 1.8, "PBE0-D3(BJ)": 2.4, "r²SCAN-D4": 3.3, "ωB97M(2)": 1.4, "CCSD(T)": 1.6}, "spread_across_methods_in_powers_of_ten": 1.8, "in_ωB97M-V": {"set_by": "the saddle", "ΔH_kJ_per_mol": 139, "log10_of_the_prefactor_of_exp(−ΔH/RT)_per_s": 12.6}}}, "species": [{"species": "AlEt2Cl", "name": "chlorodiethylaluminium", "formula": "C4H10AlCl", "spin": "singlet", "starts_relaxed": {"by the learned potential": 32, "by DFT, until clearly higher": 3}, "in_PBE0-D3(BJ)": {"bonds_to_the_centre": [{"ligand": "Et", "count": 2, "distances_Å": {"Al–C": 1.952}, "bond_order": 0.82, "relaxed_force_constant_N_per_m": 226, "ligand's_intrinsic_charge_e": -0.35}, {"ligand": "Cl", "count": 1, "distances_Å": {"Al–Cl": 2.116}, "bond_order": 0.94, "relaxed_force_constant_N_per_m": 231, "ligand's_intrinsic_charge_e": -0.39}], "angles_degrees": {"C–Al–C": [125], "C–Al–Cl": [117, 118]}, "centre's_charge_e": {"intrinsic": 1.09, "Bader": 2.29}, "dipole_moment_D": 2.15, "highest_filled_level_eV": -7.33, "orbital_gap_eV": 6.66, "zero_point_energy_kJ_per_mol": 343.1, "entropy_at_298_K_J_per_mol_K": 403, "strongest_harmonic_infrared_bands_[cm⁻¹,km/mol]": [[629, 142], [650, 62], [3040, 85], [3105, 56], [3118, 48]], "atoms_Å": "Al 0.000 0.000 0.000; C -1.212 -0.624 2.640; C -1.010 -1.144 1.218; H -0.259 -0.453 3.144; H -1.787 -1.323 3.253; H -1.741 0.331 2.646; H -1.979 -1.345 0.743; H -0.510 -2.121 1.235; C 1.239 0.587 -2.637; C 0.426 -0.441 -1.853; H 0.726 1.549 -2.689; H 2.206 0.776 -2.167; H 1.431 0.261 -3.662; H 0.940 -1.410 -1.845; H -0.525 -0.645 -2.362; Cl 0.682 1.860 0.745"}}, {"species": "AlHEtCl", "name": "chloro(ethyl)hydridoaluminium", "formula": "C2H6AlCl", "spin": "singlet", "starts_relaxed": {"by the learned potential": 24, "by DFT, until clearly higher": 3}, "in_PBE0-D3(BJ)": {"bonds_to_the_centre": [{"ligand": "H", "count": 1, "distances_Å": {"Al–H": 1.578}, "bond_order": 0.89, "relaxed_force_constant_N_per_m": 215, "ligand's_intrinsic_charge_e": -0.23}, {"ligand": "Et", "count": 1, "distances_Å": {"Al–C": 1.946}, "bond_order": 0.83, "relaxed_force_constant_N_per_m": 230, "ligand's_intrinsic_charge_e": -0.35}, {"ligand": "Cl", "count": 1, "distances_Å": {"Al–Cl": 2.107}, "bond_order": 0.96, "relaxed_force_constant_N_per_m": 243, "ligand's_intrinsic_charge_e": -0.38}], "angles_degrees": {"C–Al–Cl": [119], "C–Al–H": [125], "Cl–Al–H": [116]}, "centre's_charge_e": {"intrinsic": 0.97, "Bader": 2.28}, "dipole_moment_D": 1.93, "highest_filled_level_eV": -7.82, "orbital_gap_eV": 6.65, "zero_point_energy_kJ_per_mol": 190.9, "entropy_at_298_K_J_per_mol_K": 335, "strongest_harmonic_infrared_bands_[cm⁻¹,km/mol]": [[395, 49], [484, 49], [614, 74], [691, 267], [1942, 196]], "atoms_Å": "Al 0.000 0.000 0.000; H -1.149 0.443 0.987; C 2.541 0.476 -1.450; C 1.585 1.053 -0.410; H 2.050 0.342 -2.416; H 3.407 1.124 -1.610; H 2.915 -0.505 -1.152; H 2.107 1.223 0.541; H 1.241 2.051 -0.710; Cl -0.232 -1.882 -0.918"}}, {"species": "C2H4", "name": "ethylene", "formula": "C2H4", "smiles": "C=C", "spin": "singlet"}], "run_times": ["search over shapes, conformers and spins, with the learned potential OrbMol-v2, 3 runs (6 to 16 atoms): 14 to 121 s each on 4 vCPUs (AMD EPYC).", "PBE0-D3(BJ) relaxations and vibrations, in the DFT code (16 atoms): 151 s on 8 vCPUs (Intel Xeon).", "single points in four functionals, with PBE0's charges and bond orders, in the DFT code, 2 runs (16 atoms): 56 to 60 s each on 8 vCPUs (AMD EPYC).", "PBE0-D3(BJ) relaxations and vibrations, in the DFT code, 2 runs (6 to 10 atoms): 10 to 63 s each on 4 vCPUs (AMD EPYC).", "single points in four functionals, with PBE0's charges and bond orders, in the DFT code, 2 runs (6 to 10 atoms): 17 to 37 s each on 4 vCPUs (AMD EPYC).", "CCSD(T) in a triple-zeta basis, and MP2 in a quadruple-zeta one, in the DFT code, 2 runs (16 atoms): 78 to 88 s each on 16 vCPUs (AMD EPYC).", "CCSD(T) in a triple-zeta basis, and MP2 in a quadruple-zeta one, in the DFT code (10 atoms): 27 s on 8 vCPUs (AMD EPYC).", "CCSD(T) in a triple-zeta basis, and MP2 in a quadruple-zeta one, in the DFT code (6 atoms): 5 s on 4 vCPUs (AMD EPYC).", "search for the saddle point, with the learned potential OrbMol-v2 (16 atoms): 281 s on 4 vCPUs (AMD EPYC).", "PBE0-D3(BJ) saddle search and vibrations, in the DFT code (16 atoms): 59 s on 8 vCPUs (AMD EPYC)."]}